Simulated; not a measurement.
{"formula": "SrTiO3", "space_group": "Pm-3m", "property": "lattice thermal conductivity", "of": {"temperature_K": 300}, "method": {"name": "harmonic phonons by finite displacements in r²SCAN", "program": "Our DFT code for the forces and phonopy 4.13 for the interpolation, with our own scripts for the force constants and sums", "known_error": "In our tests of r²SCAN, 11 of 136 crystals with a measured structure had an imaginary mode, and in 7 crystals whose lowest mode was at 20i to 73i cm⁻¹, VASP's lay within 9 cm⁻¹ of it."}, "notes": ["The remaining notes are on the crystal's structure and ground state.", "The gap in r²SCAN is typically 20 to 30% too narrow, by our tests."], "caution": "Some of these results are doubtful; see the notes after them.", "structure": {"cell": {"a": 3.907}, "sites": [["Sr", "1a", 0, 0, 0], ["Ti", "1b", 0.5, 0.5, 0.5], ["O", "3c", 0, 0.5, 0.5]], "relaxed_in": "r²SCAN", "starting_structure": "a measured one from the Crystallography Open Database"}, "values": {"conductivity_W_per_m_K": null}, "measured": ["The measured thermal conductivity of the lattice is 11 W/(m K), at 300 K, by a one-heater, two-thermometer technique, on a single crystal (Martelli et al., arXiv:1802.05868, 2018).", "Defects scatter too, so a real sample's value tends to lie below a perfect crystal's."], "ground_state": {"method": "r²SCAN", "program": "our DFT code", "energy_above_hull_meV_per_atom": 0, "magnetic_order": "none"}, "notes_on_the_results": {"notes": ["No conductivity was calculated, since the Boltzmann equation needs every phonon to be real.", "There are imaginary modes at 2 of the 6 wavevectors that were calculated. The lowest calculated mode is 86i cm⁻¹ at Γ. It has 67% of its kinetic energy on O and 28% on Ti. O moves furthest. So the crystal would distort at 0 K, unless zero-point motion prevents it. Heat can make such a structure stable, which harmonic phonons can't show."]}, "run_times": {"this_property": ["Our DFT code, r²SCAN single point, 10 runs: from 5 s (5 atoms, 8×8×8 k-mesh) to 72 s (10 atoms, 256 k-points) on 4 vCPUs (Intel Xeon), summing to 5.2 min.", "Our DFT code, r²SCAN single point, 6 runs (20 atoms, 128 k-points): 14 to 23 s each on 16 vCPUs (Intel Xeon), summing to 1.9 min.", "Our DFT code, r²SCAN DFPT permittivity and Born charges with their ground state (5 atoms, 256 k-points, 256-point k-mesh for the field's response in a reduced basis): 34 s on 4 vCPUs (Intel Xeon).", "phonopy, phonon spectrum and thermal properties from given force constants (5 atoms): 3 s on 4 vCPUs (AMD EPYC).", "phonopy, phonon density of states from given force constants (5 atoms): 2 s on 4 vCPUs (AMD EPYC).", "Together these used 53 vCPU-minutes."]}}